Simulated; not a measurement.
{"title": "HF breaking the last Ge–Si back bond of (*Si)GeH₃, with H₂O as the proton's relay, on Si(111), with one H on each top Si atom", "sort": "cleavage of the last back bond", "process": "chemical etching, by neutral molecules or atoms in a vacuum, with no ions, light or solvent", "equation": "(*Si)GeH₃ + HF(g) + H₂O(g) → *SiH + GeH₃F(g) + H₂O(g)", "notation": "A star marks an atom that is bound to the rest of the solid, a dot a dangling bond, and (g) one molecule or atom in the gas.", "surface": "Si(111), with one H on each top Si atom. In place of one H, a further Ge atom with H, H and H was bound to the surface.", "molecules": ["HF, hydrogen fluoride", "H₂O, water"], "series": [{"series": "A molecule breaks one of a surface atom's bonds (the etchant: HF; the surface: Si(111), with one H on each top Si atom; the site: 1; the bond: to *Si (a back bond); the atom's end groups: H₃; the atom's bonds to the solid: 1; the added atom: Ge)", "what_changes": "the proton's relay", "here": "H₂O"}, {"series": "A molecule breaks one of a surface atom's bonds (the etchant: HF; the proton's relay: H₂O; the surface: Si(111), with one H on each top Si atom; the site: 1; the bond: to *Si (a back bond); the atom's bonds to the solid: 1; the added atom: Ge)", "what_changes": "the atom's end groups", "here": "H₃"}], "method": {"slab": "The slab was cut from the bulk crystal, with 3 bilayers and an H-capped back. The lowest bilayer and its H are held. For this record DFT relaxed all but the 27 held atoms of the slab's 75 (GeSi₅₄H₂₀), in a periodic cell of 11.53 by 11.53 Å at 120° (1.15 nm²) that is 27.5 Å high. The cell's sides and the held atoms' places were set beforehand, with our DFT code, another plane-wave PAW code.", "dft": "Plane-wave PAW DFT in VASP 6.6.1, with a cutoff of 500 eV, a 2×2 mesh of k-points shifted from Γ by 0.5 and 0.5 of a step, Gaussian smearing of 0.01 eV and a dipole correction. Each gas is one molecule in a box, at the same cutoff. The PAW datasets are VASP's F_GW_new, Ge_d, H_GW, O_GW_new and Si, whose projectors are applied in real space on slabs. Structures were converged on r²SCAN+rVV10's own forces, to 0.03 eV/Å unless a doubt says otherwise, by our optimiser, in which a learned potential only chooses the next point. Each energy is then a single point from a fresh start, with its total moment held at a whole number. Where a closed shell on a slab had orbitals that polarise easily, or a narrow gap, a start with opposed moments was tried too, and a triplet if that won, if the gap was narrow or, in r²SCAN+rVV10, if one atom had filled and empty levels close together. A molecule with a small gap was tried at other total moments. Other methods began from r²SCAN+rVV10's moments, and on a slab kept an open shell's total. The lowest state is given, and that search can miss a lower one. The values in HSE06-D3(BJ), rev-vdW-DF2 and RPBE are such single points on r²SCAN+rVV10's structures, and not those methods' own minima or saddles. RPBE has no dispersion term, so can put a state that dispersion binds, as it does a large adsorbed molecule, far too high. Short launches in RPBE start each run, seed its spins, and print the charges of r²SCAN+rVV10's orbitals, which they then hold still. Their energies and forces, of which VASP can warn, aren't used. HSE06's exact exchange is on VASP's coarser grid (PRECFOCK = Fast), which by an estimate puts about 1% of such cases off by 0.02 to 0.05 eV, or over 10% of a small value.", "search": "Paths were searched with the potential PET-MAD (PET-MAD-S 1.6, learned from r²SCAN without spin), with D3(BJ) added. From 1 choice of reacting atoms it relaxed 210 poses with the bonds half made, tried to climb from 28 of them to saddles, and drove the bonds from 16 other starts, and found 22 paths, repeats included. 8 of the lowest paths were then tried in DFT. The record gives one that runs downhill from the gas if there is one, and otherwise the lowest, preferring those without side reactions. Each saddle has a negative curvature in DFT, and was followed down on both sides. A lower path, or another reaction altogether, may exist. Any barrier between the gas and the path's start wasn't searched for in DFT. Beside those counts, a second search from 39 new starts, with another learned potential, offered DFT two further paths. The lowest product was also sought by a second search, from new starts.", "clusters": "A value “on a cluster” is the slab's in HSE06-D3(BJ), plus the named method's less HSE06-D3(BJ)'s on H15FGeOSi4, which is cut from each structure around the reacting atoms, with H on its 9 cut bonds. A gas is its own cluster. Those runs are PySCF's, all-electron and scalar-relativistic (X2C), with density fitting and no counterpoise correction. The functionals are in x2c-TZVPPall with added diffuse functions, and the VV10 and rVV10 terms are evaluated on densities that were converged without them. CCSD(T) is on restricted Hartree–Fock orbitals in x2c-TZVPPall, with a frozen core, and without the empty natural orbitals that MP2 and HSE06 hardly fill. MP2 adds those orbitals and the step to x2c-QZVPPall with diffuse functions, without extrapolating. Whatever the cluster leaves out, such as most of a molecule's binding by dispersion, stays the hybrid's. In six steps of deposition, ωB97M-V's values on a cluster lay a mean 0.07 eV (6%) from its values on the whole slab in our DFT code, mostly binding more, and 0.19 eV (25%) for one adsorption.", "zero_point_terms": "They are harmonic, from the vibrations of 13 atoms at and around the reacting bonds, with all the others held. DFT's are from central differences of 0.03 Å, which soften the turning of an X–H, so that a free H₂'s or HF's reads up to about 200i cm⁻¹. "}, "known_errors": ["Where 17 saddles from the same search were set against experiments, mostly for small molecules on silicon and metals, r²SCAN+rVV10's energy from the gas was off by 0.38 eV on average (70% of their mean size), and too low in 16. Against seven measured activation energies of eliminations from silanes, halodisilanes and germanes in the gas, r²SCAN+rVV10 with zero-point terms was off by 0.18 eV on average (8%), and missed our mark on the changes between like reactions (0.28 eV off, or about 100% of their mean size). On those molecules ωB97M-V (7%) and CCSD(T) (5%) met our marks. The highest step of one atom's removal didn't predict the measured activation energies of eight whole etches of Si and SiO₂, and missed our mark. Three of those, all by halogens or their atoms, had a stage for which no path to a stable product was found, and the other five were off by 0.8 eV on average (about 80%). These checks, and any counts of repeated searches, are from calculations in our DFT code, another code. The quickest 26 of 28 steps that were searched afresh in both codes had the same sort of outcome, though in one a search found only a part of the path. Their r²SCAN+rVV10 barriers and other energies differed by a mean 0.018 eV (under 2%), and by at most 0.05 eV but for two reaction energies (0.13 and 0.28 eV), whose searches probably found different products. The other 2 weren't compared.", "In a random 44 steps with a whole barrier, a harder search from another seed moved that by a mean 0.04 eV (3%), and lowered no highest saddle by over 0.05 eV, but in two it found only a barrier 0.3 or 0.5 eV (5 or 48%) higher. Of eight with a partial or stray path, it lowered one by 1.05 eV (75% of those barriers' mean). Of 11 with no barrier, it gave a saddle in one. ", "Energies are electronic ones, extrapolated to no smearing, with no zero-point, thermal or entropy terms and no spin–orbit coupling. They hold for this slab and coverage, and the slab's size wasn't varied for this case."], "doubts": ["Some of these results are doubtful; see the notes after them."], "reacting_bonds": {"mechanism_searched": "The reacting Ge atom gains F, and the Si atom from which it parts gains H. The proton goes by way of H₂O, which takes it and gives up one of its own.", "site_and_mechanism": "by a relay", "bonds_to_form": ["Ge72–F76", "O78–H77", "Si46–H79"], "bonds_to_break": ["F76–H77", "O78–H79", "Ge72–Si46"]}, "outcome": "One saddle was found on the path.", "values": [{"quantity": "barrier, for a part of the step", "definition": "The energy of the saddle less that of the adsorbed complex. The path itself starts 0.07 eV above the latter, and no barrier between those two was calculated.", "eV": {"r²SCAN+rVV10": 1.92, "CCSD(T) on a cluster": 2.19, "HSE06-D3(BJ)": 1.96, "rev-vdW-DF2": 1.82, "RPBE": 1.97, "ωB97M-V on a cluster": 1.99}, "agreement": "The slab's 3 methods with dispersion span 0.14 eV, or 7% of r²SCAN+rVV10's value.", "zero_point_term_to_add_eV": {"r²SCAN+rVV10": 0.02}}, {"quantity": "saddle's energy from the gas, for a part of the step", "definition": "The energy of the saddle less that of the reactants apart. It's negative where the saddle lies below the gas's level.", "eV": {"r²SCAN+rVV10": 1.18, "CCSD(T) on a cluster": 1.6, "HSE06-D3(BJ)": 1.28, "rev-vdW-DF2": 1.14, "RPBE": 1.76, "ωB97M-V on a cluster": 1.36}, "agreement": "The slab's 3 methods with dispersion agree on the sign, and span 0.14 eV, or 12% of r²SCAN+rVV10's value. RPBE, without dispersion, has the same sign as r²SCAN+rVV10.", "zero_point_term_to_add_eV": {"r²SCAN+rVV10": 0.15}}, {"quantity": "reverse barrier, for a part of the step", "definition": "The energy of the saddle less that of the path's end.", "eV": {"r²SCAN+rVV10": 1.67, "CCSD(T) on a cluster": 2.01, "HSE06-D3(BJ)": 1.61, "rev-vdW-DF2": 1.58, "RPBE": 1.89, "ωB97M-V on a cluster": 1.87}, "agreement": "The slab's 3 methods with dispersion span 0.09 eV, or 5% of r²SCAN+rVV10's value.", "zero_point_term_to_add_eV": {"r²SCAN+rVV10": 0.06}}, {"quantity": "adsorption energy", "definition": "The energy of the adsorbed complex less that of the reactants apart. It's negative where the gas binds, before it reacts. Only places near the reacting sites were searched.", "eV": {"r²SCAN+rVV10": -0.74, "CCSD(T) on a cluster": -0.59, "HSE06-D3(BJ)": -0.68, "rev-vdW-DF2": -0.68, "RPBE": -0.21, "ωB97M-V on a cluster": -0.63}, "agreement": "The slab's 3 methods with dispersion agree on the sign, and span 0.06 eV, or 8% of r²SCAN+rVV10's value. RPBE, without dispersion, has the same sign as r²SCAN+rVV10.", "zero_point_term_to_add_eV": {"r²SCAN+rVV10": 0.13}}, {"quantity": "reaction energy", "definition": "The energy of the products apart less that of the reactants apart. It's negative where the step releases energy. The surface after was relaxed from this path's end, and may not be in its lowest form.", "eV": {"r²SCAN+rVV10": -0.02, "CCSD(T) on a cluster": 0.08, "HSE06-D3(BJ)": 0.21, "rev-vdW-DF2": 0.02, "RPBE": -0.22, "ωB97M-V on a cluster": 0.02}, "agreement": "The slab's 3 methods with dispersion lie on both sides of zero, and span 0.23 eV.", "zero_point_term_to_add_eV": {"r²SCAN+rVV10": 0.01}}, {"quantity": "reaction energy before anything leaves", "definition": "The energy of the path's end less that of the reactants apart.", "eV": {"r²SCAN+rVV10": -0.49, "CCSD(T) on a cluster": -0.41, "HSE06-D3(BJ)": -0.33, "rev-vdW-DF2": -0.44, "RPBE": -0.13, "ωB97M-V on a cluster": -0.5}, "agreement": "The slab's 3 methods with dispersion agree on the sign, and span 0.16 eV, or 33% of r²SCAN+rVV10's value. RPBE, without dispersion, has the same sign as r²SCAN+rVV10.", "zero_point_term_to_add_eV": {"r²SCAN+rVV10": 0.09}}, {"quantity": "desorption energy of what leaves", "definition": "The energy of the products apart less that of the path's end. It includes the surface's relaxation afterwards, and no barrier to it was searched for.", "eV": {"r²SCAN+rVV10": 0.47, "CCSD(T) on a cluster": 0.49, "HSE06-D3(BJ)": 0.54, "rev-vdW-DF2": 0.46, "RPBE": -0.09, "ωB97M-V on a cluster": 0.52}, "agreement": "The slab's 3 methods with dispersion agree on the sign, and span 0.08 eV, or 17% of r²SCAN+rVV10's value. RPBE, without dispersion, has the opposite sign to r²SCAN+rVV10.", "zero_point_term_to_add_eV": {"r²SCAN+rVV10": -0.08}}], "notes": ["Where two minima follow each other on the path, the saddle between them wasn't located. They can differ in conformation or in bonding.", "A separate search over sites and conformers found no product of this equation alone that lies more than 0.05 eV below this path's.", "No rate is given, since the barrier or the vibrations that were calculated don't support one."], "states": {"about": "All of these are r²SCAN+rVV10's, unless a key names another method. An atom's number is its place in the cell, and a bonded neighbour is any atom within about 1.3 times the sum of the covalent radii, which at a saddle can be a mere contact. Energies count from the surface before the step, with any arriving gas far away. An imaginary wavenumber is from DFT's curvature along a direction that the optimiser's model gave, so its size is roughly a lower limit. Stiff vibrations are the harmonic ones above 1300 cm⁻¹, of the atoms around the reacting bonds alone. A slab's gap and edges are those of the whole thin slab at its k-points, surface states and underside included, so they aren't the material's own. Those points omit Γ, so they can overstate even the slab's gap, and serve only to compare states. Where a molecule has no bound empty level, its LUMO is a state of its box. The dipole is the whole cell's, and is positive where its positive end is on top. Bader's charges are left out where their basins were doubtful, and on a slab with covalent bonds between like atoms, where their signs can mislead. Hirshfeld's are on another scale, and are usually several times smaller. ", "in_order": [{"state": "the surface before the step", "is": "a minimum", "lengths_Å": {"Ge72–Si46": 2.38}, "stiff_vibrations_per_cm": [2116, 2134, 2135], "bonded_neighbours_Å": {"Si46": "Si43 2.35, Si37 2.35, Si45 2.35, Ge72 2.38", "Ge72": "H73 1.53, H75 1.53, H74 1.53, Si46 2.38"}, "hirshfeld_charges_e": {"Si46": 0.01, "Ge72": 0.17}, "gap_eV": {"r²SCAN+rVV10": 1.43, "HSE06-D3(BJ)": 1.85}, "band_edges_from_the_vacuum_eV": {"r²SCAN+rVV10": {"highest_filled": -5.06, "lowest_empty": -3.62}, "HSE06-D3(BJ)": {"highest_filled": -5.29, "lowest_empty": -3.43}}, "dipole_e_Å": 0.0}, {"state": "the first arriving gas", "is": "a molecule of HF", "lengths_Å": {"F76–H77": 0.92}, "stiff_vibrations_per_cm": [4055], "bonded_neighbours_Å": {"F76": "H77 0.92", "H77": "F76 0.92"}, "hirshfeld_charges_e": {"F76": -0.22, "H77": 0.22}, "homo_lumo_gap_eV": {"r²SCAN+rVV10": 9.72, "HSE06-D3(BJ)": 10.73}}, {"state": "the second arriving gas", "is": "a molecule of H₂O", "lengths_Å": {"O78–H79": 0.96}, "stiff_vibrations_per_cm": [1629, 3778, 3882], "bonded_neighbours_Å": {"O78": "H79 0.96, H80 0.96", "H79": "O78 0.96"}, "hirshfeld_charges_e": {"O78": -0.31, "H79": 0.15}, "homo_lumo_gap_eV": {"r²SCAN+rVV10": 7.19, "HSE06-D3(BJ)": 7.95}}, {"state": "the adsorbed complex", "is": "a minimum off the path, the lowest that was found with the gas whole, which may lie at another site", "energy_eV": -0.74, "lengths_Å": {"O78–H77": 1.6, "F76–H77": 0.96, "O78–H79": 0.97, "H80–H71": 1.97, "H79–H73": 2.01}, "stiff_vibrations_per_cm": [1623, 2088, 2131, 2145, 3277, 3699, 3775], "bonded_neighbours_Å": {"H71": "Si54 1.50", "H73": "Ge72 1.54", "F76": "H77 0.96", "H77": "F76 0.96", "O78": "H79 0.97, H80 0.97", "H79": "O78 0.97", "H80": "O78 0.97"}, "hirshfeld_charges_e": {"H71": -0.07, "H73": -0.07, "F76": -0.23, "H77": 0.12, "O78": -0.21, "H79": 0.16, "H80": 0.15}, "gap_eV": {"r²SCAN+rVV10": 1.43, "HSE06-D3(BJ)": 1.85}, "dipole_e_Å": -0.08}, {"state": "the path's start", "is": "a minimum", "energy_eV": -0.67, "lengths_Å": {"Ge72–F76": 3.55, "O78–H77": 1.63, "Si46–H79": 4.9, "F76–H77": 0.95, "O78–H79": 0.97, "Ge72–Si46": 2.38}}, {"state": "the saddle", "is": "a saddle", "energy_eV": 1.18, "lengths_Å": {"Ge72–F76": 1.9, "O78–H77": 1.1, "Si46–H79": 3.57, "F76–H77": 1.27, "O78–H79": 0.99, "Ge72–Si46": 2.99}, "angles_deg": {"H77–F76–Ge72": 128, "Si46–Ge72–F76": 80, "F76–H77–O78": 173, "H79–O78–H77": 111, "O78–H79–Si46": 91, "Ge72–Si46–H79": 76}, "stiff_vibrations_per_cm": [1593, 1642, 1798, 2075, 2129, 2180, 3098, 3217], "bonded_neighbours_Å": {"Si46": "Si37 2.36, Si43 2.36, Si45 2.37", "Ge72": "H74 1.52, H73 1.52, H75 1.54, F76 1.90", "F76": "H77 1.27, Ge72 1.90", "H77": "O78 1.10, F76 1.27", "O78": "H79 0.99, H80 1.00, H77 1.10", "H79": "O78 0.99"}, "hirshfeld_charges_e": {"Si46": -0.09, "Ge72": 0.33, "F76": -0.18, "H77": 0.13, "O78": -0.11, "H79": 0.15}, "gap_eV": {"r²SCAN+rVV10": 1.41, "HSE06-D3(BJ)": 1.83}, "dipole_e_Å": 0.23}, {"state": "intermediate 1", "is": "a minimum", "energy_eV": 1.13, "lengths_Å": {"Ge72–F76": 1.82, "O78–H77": 1.04, "Si46–H79": 3.41, "F76–H77": 1.42, "O78–H79": 1.0, "Ge72–Si46": 3.45}}, {"state": "the path's end", "is": "a minimum", "energy_eV": -0.49, "lengths_Å": {"Ge72–F76": 1.77, "O78–H77": 0.97, "Si46–H79": 1.49, "F76–H77": 1.87, "O78–H79": 2.72, "Ge72–Si46": 4.19}, "stiff_vibrations_per_cm": [1647, 2160, 2179, 2190, 2196, 3674, 3839], "bonded_neighbours_Å": {"Si46": "H79 1.49, Si37 2.34, Si45 2.35, Si43 2.35", "Ge72": "H74 1.52, H73 1.52, H75 1.52, F76 1.77", "F76": "Ge72 1.77", "H77": "O78 0.97", "O78": "H80 0.96, H77 0.97", "H79": "Si46 1.49"}, "hirshfeld_charges_e": {"Si46": 0.07, "Ge72": 0.41, "F76": -0.22, "H77": 0.11, "O78": -0.29, "H79": -0.07}, "gap_eV": {"r²SCAN+rVV10": 1.43, "HSE06-D3(BJ)": 1.85}, "dipole_e_Å": 0.05}, {"state": "the surface after the step", "is": "a minimum", "lengths_Å": {"Si46–H79": 1.5}, "stiff_vibrations_per_cm": [2145], "bonded_neighbours_Å": {"Si46": "H79 1.50, Si37 2.35, Si45 2.35, Si43 2.35", "H79": "Si46 1.50"}, "hirshfeld_charges_e": {"Si46": 0.06, "H79": -0.07}, "gap_eV": {"r²SCAN+rVV10": 1.43, "HSE06-D3(BJ)": 1.85}, "band_edges_from_the_vacuum_eV": {"r²SCAN+rVV10": {"highest_filled": -5.05, "lowest_empty": -3.62}, "HSE06-D3(BJ)": {"highest_filled": -5.27, "lowest_empty": -3.42}}, "dipole_e_Å": 0.0}, {"state": "the first leaving gas", "is": "a molecule of GeH₃F", "lengths_Å": {"Ge72–F76": 1.75}, "stiff_vibrations_per_cm": [2159, 2179, 2180], "bonded_neighbours_Å": {"Ge72": "H73 1.52, H74 1.52, H75 1.52, F76 1.75", "F76": "Ge72 1.75"}, "hirshfeld_charges_e": {"Ge72": 0.42, "F76": -0.27}, "homo_lumo_gap_eV": {"r²SCAN+rVV10": 7.68, "HSE06-D3(BJ)": 8.42}}, {"state": "the second leaving gas", "is": "a molecule of H₂O", "lengths_Å": {"O78–H77": 0.96}, "stiff_vibrations_per_cm": [1635, 3781, 3883], "bonded_neighbours_Å": {"H77": "O78 0.96", "O78": "H77 0.96, H80 0.96"}, "hirshfeld_charges_e": {"H77": 0.15, "O78": -0.31}, "homo_lumo_gap_eV": {"r²SCAN+rVV10": 7.2, "HSE06-D3(BJ)": 7.96}}]}, "structures": {"about": "Positions in Å of the reacting groups and the atoms that hold them, with the vacuum along +z. The minima and saddles are r²SCAN+rVV10's. The slab is periodic in its plane, so two bonded atoms may be printed a cell apart.", "the path's start": "Si37 5.76 5.55 13.77; Si43 1.93 5.54 13.76; Si45 3.84 2.22 13.77; Si46 3.85 4.44 14.55; Ge72 3.81 4.40 16.93; H73 2.87 3.27 17.37; H74 5.20 4.14 17.49; H75 3.27 5.72 17.48; F76 5.67 7.06 18.36; H77 4.97 7.69 18.27; O78 3.75 8.75 18.00; H79 3.12 8.39 17.37; H80 4.03 9.58 17.62", "the saddle": "Si37 5.70 5.49 13.79; Si43 1.99 5.48 13.79; Si45 3.85 2.30 13.81; Si46 3.85 4.44 14.82; Ge72 3.32 3.39 17.58; H73 1.90 3.58 17.06; H74 4.15 2.27 16.97; H75 3.24 3.15 19.10; F76 4.25 4.99 18.00; H77 4.03 6.16 17.56; O78 3.91 7.21 17.29; H79 3.09 7.35 16.75; H80 4.68 7.47 16.71", "the path's end": "Si37 5.77 5.55 13.78; Si43 1.92 5.55 13.78; Si45 3.85 2.22 13.77; Si46 3.85 4.44 14.53; Ge72 2.83 2.77 18.24; H73 1.68 3.31 17.40; H74 3.93 2.10 17.44; H75 2.38 1.97 19.45; F76 3.58 4.21 18.94; H77 3.75 5.87 18.08; O78 3.85 6.67 17.54; H79 3.87 4.42 16.02; H80 4.70 7.03 17.81"}, "notes_on_the_results": {"doubts": ["O78–H79 parted between intermediate 1 and the path's end, where no saddle was located, so the saddles given are those of other parts of the step."]}, "run_times": ["relaxations with the learned potential PET-MAD and D3(BJ) (75 atoms): 32 s on 8 vCPUs (AMD EPYC).", "search for the step's paths with the learned potential PET-MAD and D3(BJ) (80 atoms): 4,982 s on 16 vCPUs (AMD EPYC).", "starts for a second search with the learned potential PET-MAD and D3(BJ) (80 atoms): 252 s on 8 vCPUs (AMD EPYC).", "searches for saddles and their ends with a learned potential, and not DFT (80 atoms): 167 s on one shared H100.", "single points on a second search's paths with the learned potential PET-MAD and D3(BJ) (80 atoms): 57 s on 4 vCPUs (AMD EPYC).", "search for the lowest product with the learned potential PET-MAD and D3(BJ), 2 runs (77 to 80 atoms): 117 to 134 s each on 16 vCPUs (AMD EPYC).", "first guesses at the step's saddles with the learned potential PET-MAD and D3(BJ) (77 atoms): 254 s on 16 vCPUs (AMD EPYC).", "relaxations with a learned potential, and not DFT (72 atoms): 13 s on one shared H100.", "checks of the proposed structures with the learned potential PET-MAD and D3(BJ) (77 atoms): 31 s on 8 vCPUs (AMD EPYC).", "single points of a molecule or a capped cluster in HSE06-D3(BJ), ωB97M-V, r²SCAN+rVV10, in a triple-zeta basis, in PySCF, 9 runs (2 to 22 atoms): 9 to 163 s each on 8 vCPUs (AMD EPYC, Intel Xeon).", "CCSD(T) of a molecule or a capped cluster in a triple-zeta basis, with MP2 in a quadruple-zeta one, in PySCF, 6 runs (2 to 17 atoms): 6 to 222 s each on 8 vCPUs (AMD EPYC, Intel Xeon).", "CCSD(T) of a molecule or a capped cluster in a triple-zeta basis, with MP2 in a quadruple-zeta one, in PySCF, 3 runs (22 atoms): 756 to 981 s each on 16 vCPUs (AMD EPYC)."]}